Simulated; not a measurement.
{"formula": "AgIn6Sn2", "space_group": "C2/m", "property": "optical response and colour of a metal", "method": {"name": "r²SCAN", "program": "dft", "known_error": "In our tests on 21 metals, its reflectance near 633 nm missed the measured one by 4 percentage points in the median, but by 19 to 28 in copper, TiN and AuAl₂, and in an earlier test by 38 in VN."}, "notes": ["The spectrum is that of independent particles, without local fields or spin–orbit coupling. The free electrons' damping isn't calculated, but taken as 0.1 eV. The transitions between bands are smeared by 0.1 eV, and their lifetimes, which would smooth peaks and dips, are left out.", "A reflectance is a flat surface's at normal incidence, and the colour is that of its mirror reflection in daylight. They and ε are means over polarisations. The film is free-standing and has that mean ε, and the sunlight is AM1.5G. The sphere is far smaller than the wavelength, and a value for a range is a mean over photon energy.", "The lowest plasmon is taken as the first energy at which ε₁ rises through zero with an ε₂ under 2, or under 5 if that zero is sharp. The strongest peak of energy loss can lie far higher. Over 8 eV ε₁ often grazes zero, so the plasmon can be many eV wide, and another zero could have counted. Its energy hasn't been tested against measurement.", "The remaining notes are on the crystal's structure and ground state.", "r²SCAN puts grey tin, the reference for Sn, about 0.1 eV per atom too far below white tin, the metal (against the real difference in Mehl et al., arXiv:2010.07168). So a metal's formation energy can be about 0.1 eV too high for each Sn atom, as our fit to measured intermetallics also finds, with a wide scatter. That changes its energy above the hull only where elemental Sn is a competing phase."], "values": {"unscreened_plasma_energy_of_free_electrons_eV": 6.41, "least_unscreened_plasma_energy_over_polarisations_eV": 5.25, "polarisation_of_plasmon_and_onset": "in the direction in which the crystal conducts best", "lowest_plasmon_eV": 11.26, "interband_onset_eV": null, "reflectance_percent": {"450 nm": 83, "550 nm": 83, "633 nm": 82, "650 nm": 82}, "permittivity_at_633_nm": {"ε1": -31, "ε2": 24}, "interband_ε2": {"0.5 eV": 180, "0.75 eV": 111, "1 eV": 68, "1.25 eV": 48, "1.5 eV": 35, "2 eV": 22, "3 eV": 7.6, "5 eV": 1.7}, "plasmonic_quality_−ε1/ε2_at_633_nm": 1.3, "colour_CIELAB": {"L*": 93, "a*": 0, "b*": 0, "C*": 0}, "sunlight_absorbed_by_an_opaque_piece_percent": 17, "daylight_through_a_10_nm_film_percent": 15, "width_of_hyperbolic_range_eV": 0.0, "absorption_of_a_small_sphere_in_water_um2_per_um3": {"400 to 700 nm": 6.1, "700 to 1350 nm": 1.8}, "mean_interband_ε2_from_800_to_2500_nm": 80}, "structure": {"cell": {"a": 11.099, "b": 6.741, "c": 6.582, "beta": 102.67}, "sites": [["Ag", "2a", 0, 0, 0], ["In", "4i", 0.2953, 0, 0.1911], ["In", "8j", 0.0758, 0.2748, 0.3231], ["Sn", "4i", 0.1772, 0, 0.7169]], "relaxed_in": "r²SCAN", "starting_structure": "a calculated one from the Alexandria database"}, "ground_state": {"method": "r²SCAN", "program": "dft", "energy_above_hull_meV_per_atom": 94, "magnetic_order": "none"}, "notes_on_the_results": {"notes": ["The free electrons' plasma energy is 6.41 eV (7.3 nearly perpendicular to the bc plane, 6.5 along b and 5.2 at 4° from c). The plasmon is given for light polarised in the direction in which the crystal conducts best. With the transitions between bands, the lowest plasmon lies at 11.26 eV, where that polarisation's ε₁ rises through zero and ε₂, with the free electrons' part, is 0.25.", "For light polarised in the direction in which the crystal conducts best, the ε₂ of the transitions between bands is already over 1 at 0.3 eV, the lowest energy that is looked at, so no onset is given. A clear window, in which it stays under 1 just above the plasmon, is looked for only where the plasmon lies under 5 eV.", "At 633 nm, by axis, ε is −38 + 15i perpendicular to the bc plane, −38 + 21i along b and −17 + 35i along c. Depending on the polarisation, the reflectance runs from 71 to 89%, a contrast of 18 points.", "The absorption of a small sphere of it in water has no strong, clear peak between 0.5 and 5 eV, but rises to 137 μm² per μm³ by 5 eV. The sphere's plasmon needs ε₁ near −3.5 and a small ε₂."]}, "run_times": {"this_property": ["r²SCAN single point with independent-particle optics (9 atoms, 297 k-points, 132 bands, k·p interpolation between the k-points): 52 s on 16 vCPUs (AMD EPYC)."]}}